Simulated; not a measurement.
{"formula": "Rb2KPbBr6", "space_group": "P2_1/c", "property": "magnetic ground state among collinear orders", "method": {"name": "r²SCAN+rVV10", "program": "dft", "known_error": "On insulators without a U in our tests, it told rightly whether a magnet has a net moment or is an antiferromagnet in 124 of 135, missed measured ordered moments by 0.4 μB on average, and gave an order to 9 of 22 that really have none. Its competing phases and elements may have used any of our builds. Put on one zero, their energies agreed within 0.13 meV per atom in nine of ten, but about one magnetic run in fifty ended in another state."}, "notes": ["The moments are spins alone, and a site's is that within a sphere whose radius is about 0.4 of its atom's shortest bond.", "A label such as Br1 counts that element's sites, in the structure's order.", "The values with spin–orbit coupling rest on a further run, with no atom moved and the spins started along c. All the others leave it out."], "caution": "Some of these results are doubtful; see the notes after them.", "values": {"magnetic_order": "antiferromagnetic", "kind_of_order_is_decided_in_this_method": false, "net_moment_μB_per_formula_unit": 0.0, "site_moments_μB": {"Pb": [0.17, -0.17], "Br1": [0.11, -0.11], "Br2": [0.09, -0.09], "Br3": [0.11, -0.11]}, "with_spin_orbit": {"sizes_of_spin_moments_μB": {"Pb": 0.17}}, "without_it_on_the_same_k_points": {"sizes_of_spin_moments_μB": {"Pb": 0.17}}, "list_of_orders": [{"order": "the ground state's order (spins opposed in none of the Pb–Pb pairs at 7.64 Å and half at 8.03 Å)", "energy_meV_per_magnetic_atom": -0.3}, {"order": "spins opposed in all of the Pb–Pb pairs at 7.64 Å and all at 8.03 Å", "energy_meV_per_magnetic_atom": -0.2}, {"order": "spins opposed in all of the Pb–Pb pairs at 7.64 Å and none at 8.03 Å", "energy_meV_per_magnetic_atom": -0.2}, {"order": "spins opposed in all of the Pb–Pb pairs at 7.64 Å and half at 8.03 Å", "energy_meV_per_magnetic_atom": 0.0}, {"order": "parallel spins", "energy_meV_per_magnetic_atom": 0}]}, "structure": {"cell": {"a": 7.637, "b": 8.545, "c": 13.589, "beta": 123.34}, "sites": [["Rb", "4e", 0.2116, 0.0948, 0.7523], ["K", "2a", 0, 0, 0], ["Pb", "2d", 0.5, 0, 0.5], ["Br", "4e", 0.1353, 0.1705, 0.4473], ["Br", "4e", 0.2798, 0.7067, 0.4412], ["Br", "4e", 0.3827, 0.0349, 0.2629]], "relaxed_in": "r²SCAN+rVV10", "starting_structure": "a calculated one from the Alexandria database"}, "ground_state": {"method": "r²SCAN+rVV10", "program": "dft", "energy_above_hull_meV_per_atom": 58}, "notes_on_the_results": {"notes": ["By their coarse meshes of k-points, the list's energies can be several meV off.", "The magnetic order is undecided, since the lowest states are too close to rank with confidence. One of them has a net moment of 1.0 μB per formula unit, and the values are for another. Spins are parallel out to 4.33 Å, and opposed in half of the Br1–Br3 pairs at 4.40 Å and in half of the Br1–Br2 pairs at 4.43 Å. With its spins parallel, the net moment is 1.00 μB per formula unit, which counts the spin outside the spheres too. The spins lie 7.6 Å or more apart and hardly couple, so they would be paramagnetic at all but the lowest temperatures.", "This is the lowest state found from seven collinear starts. The list's distances and energies, per Pb or Br atom, are from rougher runs with fewer k-points, on the structure relaxed from parallel spins. With the full k-points, and relaxed only where that promised a gain, this state lies 0.3 meV per Pb or Br atom below parallel spins. Relaxing this order promised next to no gain, so its structure is the one to which the parallel start relaxed. The gap depends on the order: in r²SCAN+rVV10 and on the same k-points, another state, with a net moment of 1.0 μB per formula unit, has a gap that is 0.18 eV narrower. The list leaves out further states, from 0.0 up.", "The ground state's band edges weren't searched for again with spin–orbit coupling, so its gap with that may be too wide.", "In r²SCAN+rVV10, a gap as narrow as this crystal's is often half the real one, or less.", "By the formula's charges, its Pb has a partly filled s shell, so in the real crystal those ions may split into two valences, and have no moments. In our tests the lowest forms of BaBiO₃, SrBiO₃ and BiO₂ had two Bi sites and no moments."]}}